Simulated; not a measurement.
{"formula": "LaCuMgSe3", "space_group": "P2_1/m", "property": "large polarons", "method": {"name": "r²SCAN, by Fröhlich's model and Feynman's solution of it, from the band masses, the Born charges and the vibrations at Γ", "program": "dft", "known_error": "In our tests on six simple semiconductors and halides, the electrons' coupling lay within 20% of the value that follows from measurements in five (listed by Devreese, arXiv:cond-mat/0004497) and was half of it in CuCl (whose measured phonon we took from memory), and holes, edges of d or f bands and compounds of Pb, Bi or Po weren't tested."}, "notes": ["Spin–orbit coupling is left out. Where an edge is made of the levels of Se, other than s levels, it can change that carrier's mass severalfold, and the other values change with the mass.", "Masses are in electron masses, at the polar phonons' energy from each band edge, and α is the Fröhlich coupling. The model leaves out short-range forces, which can trap a carrier whatever its α.", "Here k is in the reciprocal vectors of the cell that is given.", "The remaining notes are on the crystal's structure and ground state.", "r²SCAN puts Cu's and Ag's filled d levels too high, so such a compound's gap is typically 0.6 to 1.1 eV too narrow, and can close."], "caution": "Some of these results are doubtful; see the notes after them.", "structure": {"cell": {"a": 8.068, "b": 4.011, "c": 8.76, "beta": 103.18}, "sites": [["La", "2e", 0.1872, 0.25, 0.2431], ["Cu", "2e", 0.0754, 0.25, 0.577], ["Mg", "2e", 0.6607, 0.25, 0.1537], ["Se", "2e", 0.1022, 0.25, 0.8629], ["Se", "2e", 0.5688, 0.25, 0.8414], ["Se", "2e", 0.7611, 0.25, 0.478]], "relaxed_in": "r²SCAN", "starting_structure": "a calculated one from the Alexandria database"}, "values": {"electron_frohlich_coupling": 1.26, "electron_polaron_binding_meV": 35, "electron_polaron_mass_m_e": 0.66, "hole_frohlich_coupling": 2.18, "hole_polaron_binding_meV": 61, "hole_polaron_mass_m_e": 2.1, "mean_longitudinal_polar_phonon_meV": 27}, "ground_state": {"method": "r²SCAN", "program": "dft", "energy_above_hull_meV_per_atom": 12, "magnetic_order": "none"}, "notes_on_the_results": {"notes": ["ε∞ is 7.51 and ε₀ is 17.5, and 1/ε∞ − 1/ε₀, as a mean over directions, is 0.0760. The longitudinal polar modes that screen most lie between 19 and 33 meV.", "Electrons, at the zone-boundary point k = (0, 0, 0.5): the conductivity mass is 0.51, and α uses ⟨√m⟩² = 0.55. Summed over the polar modes, α is 1.26, and with a mean phonon of 27 meV the length √(ħ/2mω) is 16.0 Å. The polaron is bound by 35.0 meV, and its mass is 0.66. With the band's anisotropy, the coupling adds to the polaron's mass, to first order, as α = 1.40 would in a round band. By direction and band, the masses run from about 0.33 to 1.2 or more, so one mass stands for them only roughly.", "Holes, at Γ: the conductivity mass is 1.1, and α uses ⟨√m⟩² = 1.6. Summed over the polar modes, α is 2.18, and with a mean phonon of 27 meV the length √(ħ/2mω) is 9.3 Å. The polaron is bound by 61.0 meV, and its mass is 2.1. With the band's anisotropy, the coupling adds to the polaron's mass, to first order, as α = 3.38 would in a round band. By direction and band, the masses run from about 0.37 to 23 or more, so one mass stands for them only roughly. The band is no ellipsoid, and by a rough estimate its warping could change the polaron's mass by a tenth to a fifth. At the zone-boundary point k = (0, 0, 0.5) the valence bands are within 0.04 eV of this edge, which a parabola with that conductivity mass wouldn't be, so the holes' values are rough.", "Each band within 0.12 eV of an edge is calculated out to 0.4 Å⁻¹ from it, and interpolated smoothly between the calculated directions. The conductivity mass is from the carriers' mean squared speed in those bands, by Boltzmann's weights. Their kT is set to two fifths of the phonons' energy, so that a parabolic band's current would be carried at that energy.", "For the coupling and the range of masses, a band is taken as a parabola in each direction, which understates α and the polaron's mass where it flattens further out. Where it doesn't reach the phonons' energy, the parabola is fitted where it comes nearest to that, and is rough. In the coupling, a split-off band counts by its Boltzmann factor at 300 K, or is left out if it's over 0.04 eV away and flat in some direction. A polaron's mass is the conductivity mass times the factor that Feynman's whole solution gives for the ellipsoid that best fits its band.", "With so narrow a calculated gap, ε∞ and a light band's mass can be far off, and the polarons' values with them."]}, "run_times": {"this_property": ["r²SCAN DFPT Γ-point phonons, permittivity and Born charges with their ground state (12 atoms, 80 k-points, further k-points of its own for the field's response): 3.2 min on 16 vCPUs (Intel Xeon).", "r²SCAN single point with band energies, 2 runs (12 atoms, 36 k-points, bands at 105 k-points): 18 to 19 s each on 16 vCPUs (Intel Xeon).", "r²SCAN single point with band energies (12 atoms, 36 k-points, bands at 169 k-points): 68 s on 4 vCPUs (Intel Xeon).", "Together these used 66 vCPU-minutes."]}}